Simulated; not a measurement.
{"formula": "C10H14N2O4Se", "space_group": "P2_1", "property": "effective masses", "method": {"name": "r²SCAN+rVV10 without spin–orbit coupling or phonons, as the bare bands' conductivity masses, averaged over each edge's carriers at 300 K", "program": "The DFT code and BoltzTraP2 26.3.1"}, "notes": ["A carrier's mass is the harmonic mean over directions.", "The distance to the next band is the least at one k-point, among the states within 0.1 eV of the edge.", "A density-of-states mass gives the effective density of states at 300 K, and can lie under the conductivity mass where a band isn't parabolic.", "Values are capped at 50 mₑ. A heavier mass is only rough, and the interpolation's noise can make it far too light.", "Coordinates of k are in the reciprocal axes of the conventional cell.", "The remaining notes are on the crystal's structure and ground state.", "In a crystal of molecules, the gap in r²SCAN+rVV10 was typically 35 to 45% narrower than by G₀W₀ in our tests."], "values": {"electron_mass_mₑ": 4.3, "electron_masses_by_direction_mₑ": {"along b": 1.6, "along a": 12, "along c": "over 50"}, "electron_density_of_states_mass_mₑ": 7.6, "effective_density_of_conduction_states_at_300_K_per_cm3": 5.3e+20, "conduction_bottom_at": "zone-boundary point k = (0.5, 0.5, −0.5)", "distance_to_the_next_conduction_band_eV": 0.0, "hole_mass_mₑ": 24, "hole_masses_by_direction_mₑ": {"along b": 11, "at 10° from the normal to the bc plane": 40, "at 10° from c": "over 50"}, "hole_density_of_states_mass_mₑ": 12, "effective_density_of_valence_states_at_300_K_per_cm3": 1.1e+21, "valence_top_at": "zone-boundary point k = (0.5, 0, 0)", "distance_to_the_next_valence_band_eV": 0.0}, "structure": {"cell": {"a": 9.231, "b": 5.055, "c": 11.83, "beta": 90.4}, "sites": [["C", "2a", 0.0093, 0, 0.2292], ["C", "2a", 0.0873, 0.7765, 0.3982], ["C", "2a", 0.1255, 0.1642, 0.2274], ["C", "2a", 0.1542, 0.3569, 0.1344], ["C", "2a", 0.1472, 0.162, 0.6814], ["C", "2a", 0.2283, 0.1454, 0.3193], ["C", "2a", 0.27, 0.3244, 0.6314], ["C", "2a", 0.4101, 0.1785, 0.6526], ["C", "2a", 0.4227, 0.1223, 0.7796], ["C", "2a", 0.486, 0.3547, 0.8431], ["H", "2a", 0.0634, 0.3646, 0.0749], ["H", "2a", 0.0741, 0.5051, 0.8358], ["H", "2a", 0.1216, -0.0115, 0.6307], ["H", "2a", 0.1739, 0.5554, 0.1676], ["H", "2a", 0.2507, 0.3011, 0.0867], ["H", "2a", 0.2512, 0.3585, 0.5416], ["H", "2a", 0.2767, 0.9259, 0.4614], ["H", "2a", 0.2738, 0.5189, 0.6719], ["H", "2a", 0.4036, 0.8884, 0.1878], ["H", "2a", 0.4217, 0.5335, 0.8275], ["H", "2a", 0.4898, 0.9478, 0.7939], ["H", "2a", 0.4991, 0.8514, 0.6003], ["H", "2a", 0.5026, 0.3007, 0.627], ["H", "2a", 0.4975, 0.4708, 0.9989], ["O", "2a", 0.0724, 0.6115, 0.4719], ["O", "2a", 0.3341, 0.2938, 0.3308], ["O", "2a", 0.4066, 0.9416, 0.5873], ["O", "2a", 0.49, 0.299, 0.9607], ["N", "2a", 0.012, 0.312, 0.6896], ["N", "2a", 0.2049, 0.9434, 0.3951], ["Se", "2a", 0.2242, 0.0354, 0.8298]], "relaxed_in": "r²SCAN+rVV10", "starting_structure": "a measured one from the Crystallography Open Database"}, "ground_state": {"method": "r²SCAN+rVV10", "program": "dft", "energy_above_hull_meV_per_atom": 175, "magnetic_order": "none"}, "notes_on_the_results": {"notes": ["Electrons, whose edge lies at the zone-boundary point k = (0.5, 0.5, −0.5): 1.63 mₑ along b, 11.5 along a and 1400 along c, with a harmonic mean of 4.28. Their density-of-states mass, with all bands and valleys, is 7.64 mₑ. Two bands meet at the edge, to within 5 meV.", "Holes, whose edge lies at the zone-boundary point k = (0.5, 0, 0): 10.6 mₑ along b, 39.6 at 10° from the normal to the bc plane and 160 at 10° from c, with a harmonic mean of 23.8. Their density-of-states mass, with all bands and valleys, is 12.4 mₑ. At the edge's own wavevector, the next band lies 0.03 eV lower. Among the states within 0.1 eV of the edge, that vertical distance falls to zero.", "The remaining notes are on the crystal's structure and ground state.", "Its volume ends 6% smaller than in the measured structure from which it began. The calculation leaves out thermal and zero-point expansion."], "on_the_method": {"known_error": "We have no test on crystals of molecules or on bands as narrow as its electrons' and holes', whose masses depend strongly on the functional, and whose real carriers often hop as small polarons."}}, "run_times": {"this_property": ["r²SCAN+rVV10 single point with band energies, 6 runs (62 atoms, 24 k-points): from 11 s (bands at 1 k-point) to 2.2 min (bands at 320 k-points) on 16 vCPUs (Intel Xeon), summing to 6.5 min.", "BoltzTraP2, band interpolation and Boltzmann transport (62 atoms, 5 bands, 134 irreducible k-points): 3 s on 4 vCPUs (AMD EPYC).", "Together these used 1.7 vCPU-hours."]}}